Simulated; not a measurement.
{"material": "amorphous InGaZnO₄", "defect": "Hf in place of In", "method": "These results are calculated by density functional theory, in the hybrid HSE06 unless a key names another functional. The film is modelled by 6 periodic cells, with no surface, which were chosen from 8 for a low energy and a wide gap. First the learned potential PET-MAD-S 1.6 quenched them from the melt at about 60 K/ps, with springs to keep hot anions from pairing. r²SCAN then aged each by keeping whichever of over 100 local disturbances lowered it, and r²SCAN+rVV10 relaxed it to zero stress. Plain r²SCAN then relaxed its atoms once more. Each site is a random In atom of a cell. The film only relaxes about the defect, and isn't melted or annealed with it, so an impurity that was there during growth may be bonded otherwise. Our plane-wave PAW DFT code relaxed each charge at fixed volume and spin, first in r²SCAN (500 eV) from distorted starts and from the neighbouring charges' structures, and then in HSE06 (450 eV) from the best of those, at the k-point (¼, ¼, ¼), with Γ too for the band edges. Spin–orbit coupling and zero-point motion are left out. Charged cells have Kumagai and Oba's correction, and vertical levels that of Gake et al., both in our own code, with the film's dielectric constants from perturbation theory in r²SCAN, at Γ in one to three of its cells.", "known_error": "In our tests, mostly on vacancies, H and main-group guests in oxides and nitrides, a site's thermodynamic level in HSE06 moved by 0.05 eV in VASP at the same structures (root mean square), by 0.2 in a cell four times as large, and by 0.2 with 60% more starts, which moved a mean of six sites by 0.1. Most hardly moved, and a few by 1 eV or more. Those starts moved HSE06's vertical levels by 0.4 eV, and formation energies in both HSE06 and r²SCAN by 0.2, apart from two sites in Si₃N₄. Where we compared them, HSE06's gaps of such cells lay from about 1.5 eV under measured ones (SiO₂ and AlN) to about 1 over (Nb₂O₅), so whether a level near an edge is in a real film's gap isn't settled.", "check_against_measurements": "In HSE06, eleven vertical levels in amorphous oxides were 0.9 eV from measured absorption, photoemission and detrapping energies (root mean square), which misses our bar of 0.6, though an absorption also has the attraction that these leave out. The error in a change was 1.2 eV, against 2.1 for predicting none. HSE06's thermodynamic levels in two silicate glasses failed against redox potentials in melts: under 80% of pairs were in order, and changes were worse than predicting none. A melt compensates each charge and these cells don't, and the errors follow the defect's charge, by about 1 eV for each unit.", "definitions": "A level is the Fermi level at which two relaxed charges are equal in energy, whatever barrier lies between them. A vertical level keeps the atoms of its first charge, and has no attraction between electron and hole. Each method's edges are its own highest filled and lowest empty levels of the same cell with nothing added. They can be tail states, and they and the film's own traps can lie on the miscoordinated atoms that a fast quench leaves. U is the level at which a charge gains an electron less that at which it loses one. It is given only at sites where every carrier is on or beside the defect, and the spin on the Hf changes in both steps with no bond between anions made or broken, so its mean needn't be the difference of the mean levels. A carrier counts as spread if under about half of it lies in a sphere of 15 atoms' volume. So small a cell can't hold a shallow, hydrogen-like state. A state with no unpaired electron is spin-restricted. Each method has its own state of each charge, which is the lowest that it found, except that one with a spread carrier has to be 0.7 eV lower to count, and one with a carrier trapped elsewhere 0.5 eV. Charges that weren't tried can be lower, as the film itself can trap further carriers. A bond is any contact within 0.45 Å of the covalent radii's sum that no third atom bridges at over 80°. Formation energies have the Fermi level at the method's own valence edge, and exchange atoms with hcp Hf and tetragonal In. They leave out what the glass itself gained, where undoing the defect shows a gain. If the Hf held all the change, its formal valence would be the charge plus 3. An atom's spin or share is that in its Voronoi cell.", "charges_tried": ["+1", "0", "−1"], "site": "2 of 6", "place_angstrom": [1.58, 4.73, 0.12], "bonds_of_the_In_that_was_there_in_r2scan": "O at 2.09, O at 2.12, O at 2.19, O at 2.22, O at 2.26, O at 2.46 Å", "the_host_cells_atoms_by_number_of_bonds_in_r2scan": {"Ga": {"4": 6, "5": 8, "6": 1}, "In": {"5": 10, "6": 5}, "O": {"3": 24, "4": 36}, "Zn": {"4": 9, "5": 6}}, "structure_before_relaxing_made_from_the_r2scan_host": {"lattice_angstrom": [[10.762, 0.066, 0.097], [0.063, 10.805, 0.177], [0.095, 0.18, 10.939]], "positions_angstrom": {"Ga1": [2.59, 1.94, 9.95], "Ga2": [9.46, 5.18, 1.3], "Ga3": [8.39, 5.13, 3.94], "Ga4": [1.26, 4.55, 8.1], "Ga5": [6.29, 9.72, 11.12], "Ga6": [4.01, 0.73, 1.12], "Ga7": [6.74, 2.55, 2.58], "Ga8": [10.68, 6.8, 5.81], "Ga9": [8.2, 8.57, 4.91], "Ga10": [0.87, 7.82, 10.65], "Ga11": [3.27, 10.95, 4.59], "Ga12": [10.82, 9.31, 8.26], "Ga13": [5.03, 8.96, 6.16], "Ga14": [10.84, 10.17, 5.41], "Ga15": [7.65, 3.0, 7.92], "In16": [9.28, 6.02, 9.02], "In17": [0.11, 2.49, 3.29], "In18": [4.53, 4.32, 8.61], "In19": [3.79, 6.86, 1.08], "In20": [5.02, 1.25, 7.4], "In21": [2.47, 7.81, 7.76], "In22": [6.45, 4.66, 0.59], "In23": [7.12, 6.26, 6.6], "In24": [5.58, 7.35, 9.18], "In25": [9.94, 1.98, 0.24], "In26": [10.5, 1.49, 8.12], "In27": [7.66, 9.73, 8.04], "In28": [9.11, 10.71, 2.88], "In29": [1.54, -0.77, 1.87], "O30": [0.79, 1.58, 9.8], "O31": [6.65, 2.2, 6.33], "O32": [8.01, 4.81, 7.81], "O33": [10.56, 5.55, 7.14], "O34": [3.7, 5.92, 4.23], "O35": [1.93, 3.27, 3.97], "O36": [2.5, 5.78, 7.56], "O37": [8.74, 2.41, 9.47], "O38": [5.19, 3.3, 3.35], "O39": [0.21, 6.23, 1.0], "O40": [3.24, 0.99, 2.78], "O41": [0.17, 4.73, 9.59], "O42": [0.91, 6.65, 4.17], "O43": [9.47, 10.35, 9.03], "O44": [1.7, 10.01, 4.28], "O45": [2.45, 6.85, 10.43], "O46": [6.78, 5.02, 4.88], "O47": [5.78, 6.3, 1.88], "O48": [5.98, 2.78, 8.81], "O49": [10.55, 3.63, 1.44], "O50": [3.52, 1.16, 5.84], "O51": [9.92, 0.97, 4.46], "O52": [4.34, 8.73, 8.19], "O53": [4.11, 3.74, 6.53], "O54": [4.89, 8.53, 10.82], "O55": [5.25, 6.01, 7.52], "O56": [10.02, 9.07, 4.0], "O57": [6.51, 7.97, 5.59], "O58": [0.98, 3.03, 7.03], "O59": [4.65, 9.75, 4.46], "O60": [8.87, 6.41, 2.65], "O61": [7.66, 8.47, 0.38], "O62": [3.41, 2.37, 0.53], "O63": [7.3, 1.08, 3.52], "O64": [8.87, 6.82, 5.34], "O65": [8.54, 0.46, 0.73], "O66": [9.07, 2.29, 6.86], "O67": [7.85, 4.05, 2.41], "O68": [2.81, 10.54, 0.41], "O69": [7.53, 7.61, 8.38], "O70": [5.66, 10.69, 1.51], "O71": [9.84, 4.11, 4.41], "O72": [6.04, 10.35, 6.89], "O73": [6.3, 2.59, 0.79], "O74": [10.92, 0.94, 1.97], "O75": [0.5, 8.24, 6.59], "O76": [1.64, 9.1, 9.21], "O77": [10.29, 7.79, 9.43], "O78": [2.63, 3.78, 9.35], "O79": [3.59, 0.92, 8.82], "O80": [8.37, 5.52, 10.86], "O81": [0.57, 10.71, 7.01], "O82": [2.87, 4.91, 1.76], "O83": [3.44, 7.96, 5.93], "O84": [5.09, 5.59, 10.27], "O85": [6.61, 10.75, 9.64], "O86": [8.71, 9.92, 6.14], "O87": [10.83, 8.96, 1.07], "O88": [7.55, 9.1, 3.23], "O89": [2.63, 8.15, 2.28], "Zn90": [9.31, 9.74, 10.92], "Zn91": [3.38, 3.04, 2.48], "Zn92": [2.5, 2.79, 5.85], "Zn93": [7.36, 7.53, 2.01], "Zn94": [2.01, 5.19, 3.55], "Zn95": [7.1, 1.61, 10.35], "Zn96": [2.75, 7.88, 4.16], "Zn97": [6.07, 10.35, 3.41], "Zn98": [5.56, 3.35, 5.28], "Zn99": [5.35, 5.39, 3.52], "Zn100": [10.04, 3.86, 6.28], "Zn101": [10.63, 7.55, 2.73], "Zn102": [8.13, 1.13, 5.47], "Zn103": [3.49, 9.87, 9.66], "Zn104": [3.84, 5.79, 6.11], "Hf105": [1.58, 4.73, 0.12]}}, "gap_in_hse06_ev": 2.61, "gap_in_r2scan_ev": 1.39, "levels": [{"charges": "+1/0", "above_valence_edge_in_hse06_ev": null, "below_conduction_edge_in_hse06_ev": null, "notes_on_hse06": ["Here there is no value, as a carrier is spread over the cell at charge 0."]}, {"charges": "0/−1", "above_valence_edge_in_hse06_ev": null, "below_conduction_edge_in_hse06_ev": null, "notes_on_hse06": ["Here there is no value, as a carrier is spread over the cell at charge 0 and −1."]}], "states_in_hse06": [{"charge": "+1", "unpaired_electrons": 0, "lowest_of_the_charges_tried_at_fermi_levels": "throughout the gap", "formation_energy_in_r2scan_ev": -6.78, "correction_included_in_hse06_ev": 0.25, "bonds_of_the_added_Hf": "O at 2.08, O at 2.08, O at 2.12, O at 2.15, O at 2.21, O at 2.27, O at 2.35 Å", "unpaired_electrons_tried_in_either_method": [0], "starts": {"HSE06": 1, "r²SCAN": 7}, "largest_force_ev_per_angstrom": 0.029, "relaxed_positions_of_atoms_that_moved_over_0.15_angstrom": {"Ga1": [2.45, 1.87, 10.05], "Ga2": [9.54, 5.32, 1.14], "Ga3": [8.21, 4.78, 3.65], "Ga5": [6.32, 9.46, 11.12], "Ga6": [4.31, 0.76, 1.13], "Ga7": [6.41, 2.37, 2.59], "Ga14": [10.89, 10.3, 5.28], "Ga15": [7.51, 3.02, 8.01], "In18": [4.4, 4.35, 8.52], "In22": [6.74, 4.12, 0.1], "In24": [5.64, 7.2, 9.15], "In26": [10.73, 1.39, 7.95], "O30": [0.62, 1.6, 9.76], "O37": [8.17, 2.87, 10.05], "O40": [3.56, 1.1, 2.75], "O44": [1.71, 10.3, 4.12], "O45": [2.49, 6.63, 10.46], "O47": [5.72, 6.44, 1.88], "O48": [5.82, 2.77, 8.77], "O54": [4.85, 8.42, 10.7], "O60": [8.84, 6.2, 2.64], "O61": [7.76, 8.36, 0.41], "O62": [2.43, 2.7, 0.71], "O63": [7.17, 0.98, 3.49], "O64": [8.9, 6.96, 5.48], "O66": [9.01, 2.21, 7.23], "O67": [7.6, 3.73, 2.12], "O68": [2.93, 10.84, 0.41], "O70": [5.61, 10.27, 1.56], "O71": [9.56, 3.87, 4.45], "O73": [5.67, 2.11, 0.85], "O75": [0.6, 8.08, 6.77], "O81": [0.67, 10.58, 6.92], "O84": [5.3, 5.37, 10.19], "O85": [6.6, 10.59, 9.69], "Zn95": [7.07, 1.31, 10.52], "Zn96": [3.09, 7.97, 4.07], "Zn97": [6.07, 10.11, 3.44], "Zn99": [5.3, 5.36, 3.36], "Zn100": [9.79, 3.85, 6.37], "Hf105": [1.63, 4.55, 0.18]}}, {"charge": "0", "unpaired_electrons": 1, "carriers": "some spread over the cell", "bonds_of_the_added_Hf": "O at 2.07, O at 2.08, O at 2.12, O at 2.15, O at 2.21, O at 2.27, O at 2.34 Å", "atoms_with_most_spin": [{"atom": "In22", "spin": 0.04, "from_the_added_atom_angstrom": 5.1, "bonds": "O at 2.06, O at 2.07, O at 2.23, O at 2.24, O at 2.44 Å"}], "unpaired_electrons_tried_in_either_method": [1], "starts": {"HSE06": 2, "r²SCAN": 11}, "largest_force_ev_per_angstrom": 0.01, "relaxed_positions_of_atoms_that_moved_over_0.15_angstrom": {"Ga1": [2.46, 1.87, 10.05], "Ga2": [9.56, 5.33, 1.15], "Ga3": [8.22, 4.79, 3.66], "Ga5": [6.32, 9.47, 11.12], "Ga6": [4.3, 0.75, 1.14], "Ga7": [6.42, 2.36, 2.59], "Ga14": [10.87, 10.28, 5.31], "Ga15": [7.5, 3.02, 8.04], "In18": [4.4, 4.35, 8.51], "In22": [6.72, 4.18, 0.15], "In26": [10.72, 1.4, 7.97], "O30": [0.62, 1.61, 9.78], "O37": [8.15, 2.9, 10.05], "O39": [0.35, 6.22, 1.03], "O40": [3.46, 1.05, 2.73], "O44": [1.7, 10.23, 4.16], "O45": [2.49, 6.63, 10.46], "O48": [5.8, 2.77, 8.76], "O54": [4.85, 8.43, 10.7], "O60": [8.85, 6.2, 2.64], "O62": [2.44, 2.7, 0.7], "O63": [7.17, 0.97, 3.51], "O64": [8.9, 6.94, 5.47], "O66": [9.0, 2.2, 7.25], "O67": [7.61, 3.72, 2.15], "O68": [2.93, 10.84, 0.39], "O70": [5.59, 10.24, 1.59], "O71": [9.56, 3.89, 4.47], "O73": [5.65, 2.1, 0.88], "O75": [0.59, 8.1, 6.75], "O80": [8.4, 5.67, 10.8], "O81": [0.67, 10.59, 6.94], "O84": [5.28, 5.39, 10.18], "O85": [6.58, 10.61, 9.69], "Zn95": [7.05, 1.34, 10.52], "Zn96": [3.02, 7.96, 4.08], "Zn97": [6.08, 10.1, 3.46], "Zn99": [5.29, 5.34, 3.35], "Zn100": [9.77, 3.86, 6.4], "Hf105": [1.63, 4.55, 0.18]}}, {"charge": "−1", "unpaired_electrons": 0, "carriers": "some spread over the cell", "bonds_of_the_added_Hf": "O at 2.08, O at 2.08, O at 2.12, O at 2.15, O at 2.20, O at 2.28, O at 2.33 Å", "unpaired_electrons_tried_in_either_method": [0, 2], "starts": {"HSE06": 2, "r²SCAN": 15}, "largest_force_ev_per_angstrom": 0.042, "relaxed_positions_of_atoms_that_moved_over_0.15_angstrom": {"Ga1": [2.45, 1.87, 10.05], "Ga2": [9.57, 5.32, 1.15], "Ga3": [8.23, 4.79, 3.68], "Ga5": [6.31, 9.5, 11.12], "Ga6": [4.29, 0.73, 1.16], "Ga7": [6.43, 2.35, 2.6], "Ga15": [7.5, 3.03, 8.08], "In18": [4.4, 4.36, 8.5], "In22": [6.68, 4.28, 0.23], "In25": [9.79, 2.04, 0.27], "In26": [10.72, 1.41, 7.99], "O30": [0.62, 1.61, 9.79], "O37": [8.12, 2.95, 10.06], "O38": [5.04, 3.29, 3.39], "O39": [0.36, 6.23, 1.04], "O40": [3.39, 1.02, 2.72], "O44": [1.7, 10.18, 4.19], "O45": [2.48, 6.63, 10.44], "O48": [5.77, 2.76, 8.75], "O54": [4.84, 8.45, 10.69], "O60": [8.86, 6.21, 2.65], "O62": [2.45, 2.71, 0.69], "O63": [7.17, 0.96, 3.53], "O64": [8.9, 6.94, 5.46], "O66": [8.99, 2.2, 7.27], "O67": [7.64, 3.71, 2.18], "O68": [2.93, 10.84, 0.39], "O70": [5.56, 10.21, 1.62], "O71": [9.58, 3.92, 4.49], "O73": [5.63, 2.08, 0.9], "O75": [0.58, 8.12, 6.74], "O79": [3.43, 0.97, 8.76], "O80": [8.41, 5.7, 10.82], "O81": [0.67, 10.59, 6.95], "O84": [5.24, 5.42, 10.16], "Zn95": [7.01, 1.4, 10.52], "Zn96": [2.96, 7.97, 4.08], "Zn97": [6.08, 10.09, 3.47], "Zn99": [5.28, 5.33, 3.33], "Zn100": [9.75, 3.86, 6.42], "Hf105": [1.64, 4.55, 0.17]}}]}